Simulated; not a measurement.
{"material": "amorphous SiO₂/largely crystalline HfO₂ with an oxide layer of 75% Zr and 25% Ta", "family": "dipole layers between amorphous silica and largely crystalline hafnia", "design": {"dopant": "Zr", "codopant": "Ta", "share": 25}, "added_cations_1e14_per_cm2": {"Ta": 1.81, "Zr": 5.44}, "method": "Learned potentials made this structure. NEP89 quenched the two films, and PET-MAD relaxed them, and then, with every mass set to 25 u, melted the middle of the stack at 5000 K, held it at 3200 K for 4.5 ps, cooled it to 1400 K in 9 ps and then to 100 K, and relaxed it. r²SCAN at 500 eV (PAW, Γ point, dipole correction) then relaxed it for up to 12 steps, towards 0.12 eV/Å. Atoms tagged 0 stayed where the potentials put them, and those tagged 2 moved as one body. The undoped stacks' and crystalline oxides' values were calculated beforehand in the DFT code, with the same PAW files. A threshold shift is the vacuum step of a blank, which is the same stack with a layer of HfO₂, less this stack's.", "check_against_measurements": "This method missed its check: for six elements, differences between mean shifts were 0.32 V off, where 0.25 was allowed and predicting no change gives 0.44. That supports a large change's direction, and not its size. The other quantities are unchecked. No measured shift was compared for Zr.", "limits": "There is no silicon channel, gate metal or fixed charge, and the layer was put at the interface by hand. The potentials have no explicit long-range electrostatics. PET-MAD's energies favour large dipoles more than r²SCAN's do, so it probably exaggerates differences between layers. The slab's free faces can set its gap. The melt's height is fixed by an assumed volume for each oxide, which the added thickness mostly repeats.", "note": "This is one small glass. Its step scatters from glass to glass by 0.6 to 1.2 V, depending on the layer, so only the mean of many is a prediction. A state's shares are as the DFT code divides it among the atoms, and another division would give other shares.", "zero_of_the_shifts": "The blank only adds HfO₂ to HfO₂, which should shift nothing, yet its vacuum step lies 0.26 ± 0.05 V from that of the stack with no layer, for an unknown cause. So the zero of these shifts is unsure by about that much, and those from the blank were mostly more negative than the measured ones. This layer's mean shift is negative from the blank and positive from the stack with no layer, so the calculation doesn't show which way it moves a threshold.", "threshold_shift_of_all_cells_V": {"mean": -0.126, "standard_error": 0.059, "cells": 127, "mean_from_the_stack_with_no_layer": 0.139}, "r2SCAN": {"vacuum_step_hafnia_less_silica_eV": -1.407, "slab_gap_eV": 4.278, "highest_filled_state_shares": {"O": 0.96, "Si": 0.0, "Hf": 0.04, "Zr": 0.0, "Ta": 0.0}, "lowest_empty_state_shares": {"O": 0.35, "Si": 0.01, "Hf": 0.05, "Zr": 0.44, "Ta": 0.15}, "threshold_shift_V": -0.215, "largest_force_left_eV_per_angstrom": 0.082, "dopants": {"Ta": {"effective_coordination_number": 4.72, "oxygen_bond_angstrom": 1.946, "share_of_its_oxygens_on_Si": 0.1, "share_of_its_oxygens_on_Hf": 0.6}, "Zr": {"effective_coordination_number": 4.94, "oxygen_bond_angstrom": 2.049, "share_of_its_oxygens_on_Si": 0.52, "share_of_its_oxygens_on_Hf": 0.28}}, "Si_O_Si_bridges": 40, "oxygens_on_one_Si": 16, "O_O_bonds": 0}, "structure_from_the_learned_potentials": {"cell_angstrom": [10.5, 10.5, 29.0], "elements": "O Si O Si O O O Si Si Si Si O O O O O O O Si O O O O O O O O Si Si O O O Si Si Si Si O O O O O Si O Si Si O O Si O O O Si Si Si O O Si O O O O O O O O O O Si Si O O Si O O O O Hf O Hf O Hf O O O O O O O Hf O O O O Hf O Hf Hf Hf Hf Hf O O O O O O O O Hf Hf O O O O O O O O Hf Hf O O Hf O Hf O O Hf O Hf O Hf O O Hf O Hf O Hf Hf O Hf O O O O Zr O O O O Ta O O O Zr Ta O O O O O O Zr Zr Zr Zr O O", "tags": "1110001101110111100011001101110100101100111100011110000000010000010000011221121111111212211212212211222212111121112221121222222221121121221211221111111111111111111111111", "positions_angstrom": [[10.353, 2.79, 10.016], [2.559, 5.456, 14.695], [6.174, 2.874, 9.104], [8.991, 2.382, 6.294], [5.299, 9.043, 7.193], [9.316, 6.219, 5.208], [1.938, 5.834, 16.167], [9.513, 1.754, 10.968], [4.609, 7.704, 7.776], [2.47, 8.175, 12.838], [5.846, 4.228, 9.971], [1.918, 10.066, 10.059], [9.418, 9.768, 7.555], [1.254, 10.341, 16.397], [7.086, 5.296, 9.728], [4.952, 10.335, 11.214], [4.446, 4.991, 9.506], [3.86, 3.095, 8.081], [1.38, 1.75, 6.653], [6.755, 5.609, 5.2], [0.382, 4.703, 11.794], [4.704, 8.014, 9.419], [10.026, 8.776, 5.207], [5.055, 3.831, 5.941], [5.543, 3.47, 11.394], [8.136, 1.41, 10.188], [8.08, 2.36, 7.648], [4.942, 8.702, 10.924], [0.321, 4.348, 10.196], [7.315, 7.958, 14.137], [10.437, 7.407, 7.406], [8.654, 6.934, 12.074], [5.292, 5.45, 5.874], [2.692, 6.386, 6.225], [2.639, 0.856, 9.369], [8.342, 5.941, 8.834], [6.402, 8.236, 11.488], [9.756, 5.414, 9.522], [0.071, 2.704, 6.566], [8.96, 0.892, 5.589], [1.835, 4.423, 9.588], [0.617, 9.53, 10.818], [3.735, 8.065, 11.851], [4.448, 1.978, 15.417], [9.948, 10.167, 6.057], [8.339, 5.241, 7.393], [8.464, 3.611, 5.375], [7.273, 1.724, 8.861], [4.362, 0.41, 15.84], [4.344, 1.986, 13.774], [5.636, 8.021, 18.212], [4.161, 2.634, 6.559], [5.199, 0.071, 7.708], [8.218, 5.172, 5.774], [0.951, 0.298, 6.055], [2.693, 2.35, 5.887], [10.4, 7.28, 5.775], [2.547, 5.174, 7.318], [3.906, 0.121, 8.686], [10.254, 8.622, 9.823], [8.208, 7.57, 8.674], [5.4, 6.366, 7.241], [3.919, 6.022, 5.191], [6.625, 0.3, 8.416], [1.715, 1.569, 8.216], [3.05, 1.844, 10.601], [4.995, 1.237, 6.582], [9.597, 8.398, 8.405], [3.162, 4.442, 8.646], [3.12, 7.67, 7.119], [1.366, 6.71, 5.373], [7.165, 7.326, 12.595], [5.361, 6.328, 20.128], [1.79, 9.758, 23.805], [1.791, 6.26, 23.809], [8.594, 2.437, 16.231], [4.212, 4.66, 19.623], [1.789, 2.758, 23.806], [3.171, 9.414, 15.74], [0.22, 4.275, 18.072], [9.31, 1.104, 19.682], [2.622, 4.042, 18.511], [4.453, 8.006, 15.225], [2.92, 6.43, 19.227], [1.887, 4.192, 13.958], [4.195, 4.51, 21.796], [3.107, 2.636, 16.168], [9.445, 4.516, 21.795], [2.941, 8.009, 23.381], [5.438, 9.736, 20.145], [0.52, 8.095, 18.333], [9.449, 8.008, 21.796], [5.588, 4.576, 18.21], [2.938, 1.008, 23.378], [6.716, 1.011, 21.992], [1.225, 6.178, 18.048], [0.355, 9.758, 22.276], [5.606, 6.26, 22.28], [4.057, 8.081, 19.523], [9.404, 7.973, 19.636], [9.442, 1.015, 21.793], [1.47, 4.51, 21.991], [9.482, 9.762, 23.744], [9.48, 2.763, 23.746], [0.149, 6.154, 20.014], [9.483, 6.26, 23.751], [9.813, 6.346, 16.848], [10.113, 7.545, 14.486], [4.243, 0.93, 19.7], [9.305, 4.382, 19.679], [6.72, 4.511, 21.99], [2.919, 9.758, 19.967], [0.026, 2.761, 20.225], [8.155, 0.719, 17.957], [4.192, 1.01, 21.796], [7.042, 6.26, 23.809], [4.232, 9.761, 23.753], [4.891, 2.791, 20.169], [6.851, 9.728, 18.59], [8.187, 1.01, 23.377], [2.659, 1.308, 18.478], [4.232, 6.258, 23.749], [8.192, 8.009, 23.38], [1.475, 8.009, 21.99], [2.938, 4.508, 23.38], [7.039, 2.762, 23.807], [6.722, 8.008, 21.992], [5.602, 2.761, 22.279], [7.041, 9.759, 23.806], [1.499, 9.941, 18.483], [8.164, 8.178, 17.95], [5.603, 9.759, 22.28], [0.186, 1.316, 18.03], [8.163, 9.706, 20.046], [0.352, 2.76, 22.276], [8.155, 6.238, 19.761], [8.19, 4.51, 23.379], [1.466, 1.009, 21.989], [7.026, 2.529, 17.629], [0.354, 6.261, 22.28], [8.017, 2.706, 19.626], [6.76, 6.238, 18.32], [4.197, 8.015, 21.798], [4.229, 2.76, 23.748], [2.494, 9.387, 13.854], [0.145, 9.885, 20.076], [9.496, 4.418, 16.347], [8.976, 9.824, 15.853], [2.133, 6.705, 13.556], [5.704, 0.981, 18.313], [1.042, 8.365, 11.948], [1.778, 2.739, 17.492], [9.318, 2.501, 12.354], [3.034, 8.762, 17.697], [4.133, 5.232, 14.821], [5.629, 6.526, 14.822], [9.957, 0.863, 16.073], [10.277, 0.327, 11.274], [7.075, 6.361, 16.254], [5.787, 2.619, 16.043], [8.084, 4.439, 17.85], [9.653, 4.786, 14.28], [6.2, 6.081, 12.957], [4.608, 1.754, 11.83], [0.201, 3.163, 13.653], [10.316, 6.415, 12.95], [8.676, 7.815, 15.795], [10.454, 1.212, 14.346], [0.527, 3.004, 15.961]]}, "structure_after_r2SCAN": {"cell_angstrom": [10.5, 10.5, 29.0], "elements": "O Si O Si O O O Si Si Si Si O O O O O O O Si O O O O O O O O Si Si O O O Si Si Si Si O O O O O Si O Si Si O O Si O O O Si Si Si O O Si O O O O O O O O O O Si Si O O Si O O O O Hf O Hf O Hf O O O O O O O Hf O O O O Hf O Hf Hf Hf Hf Hf O O O O O O O O Hf Hf O O O O O O O O Hf Hf O O Hf O Hf O O Hf O Hf O Hf O O Hf O Hf O Hf Hf O Hf O O O O Zr O O O O Ta O O O Zr Ta O O O O O O Zr Zr Zr Zr O O", "tags": "1110001101110111100011001101110100101100111100011110000000010000010000011221121111111212211212212211222212111121112221121222222221121121221211221111111111111111111111111", "positions_angstrom": [[10.342, 2.815, 9.989], [2.584, 5.599, 14.576], [6.154, 2.869, 9.121], [8.991, 2.382, 6.294], [5.299, 9.043, 7.193], [9.316, 6.219, 5.208], [1.918, 5.984, 16.018], [9.484, 1.807, 10.957], [4.609, 7.704, 7.776], [2.504, 8.308, 12.754], [5.851, 4.255, 9.96], [1.923, 10.136, 10.075], [9.418, 9.768, 7.555], [1.248, 10.551, 16.22], [7.093, 5.302, 9.714], [4.97, 10.409, 11.144], [4.446, 5.001, 9.493], [3.86, 3.095, 8.081], [1.38, 1.75, 6.653], [6.755, 5.609, 5.2], [0.395, 4.769, 11.732], [4.677, 8.026, 9.399], [10.026, 8.776, 5.207], [5.055, 3.831, 5.941], [5.582, 3.555, 11.404], [8.117, 1.428, 10.185], [8.08, 2.36, 7.648], [4.967, 8.785, 10.85], [0.319, 4.368, 10.15], [7.352, 8.133, 13.932], [10.437, 7.407, 7.406], [8.702, 7.042, 11.903], [5.292, 5.45, 5.874], [2.692, 6.386, 6.225], [2.659, 0.894, 9.36], [8.342, 5.941, 8.834], [6.462, 8.36, 11.32], [9.768, 5.44, 9.492], [0.071, 2.704, 6.566], [8.96, 0.892, 5.589], [1.835, 4.424, 9.572], [0.603, 9.606, 10.788], [3.79, 8.153, 11.812], [4.407, 2.164, 15.293], [9.948, 10.167, 6.057], [8.339, 5.241, 7.393], [8.464, 3.611, 5.375], [7.263, 1.729, 8.856], [4.334, 0.603, 15.748], [4.261, 2.121, 13.664], [5.607, 8.26, 17.984], [4.161, 2.634, 6.559], [5.199, 0.071, 7.708], [8.218, 5.172, 5.774], [0.951, 0.298, 6.055], [2.693, 2.35, 5.887], [10.4, 7.28, 5.775], [2.547, 5.174, 7.318], [3.906, 0.121, 8.686], [10.263, 8.671, 9.805], [8.208, 7.57, 8.674], [5.4, 6.366, 7.241], [3.919, 6.022, 5.191], [6.625, 0.3, 8.416], [1.715, 1.569, 8.216], [3.079, 1.923, 10.551], [4.995, 1.237, 6.582], [9.597, 8.398, 8.405], [3.162, 4.442, 8.646], [3.12, 7.67, 7.119], [1.366, 6.71, 5.373], [7.22, 7.454, 12.42], [5.33, 6.574, 19.902], [1.733, 10.008, 23.58], [1.734, 6.51, 23.585], [8.59, 2.654, 16.009], [4.178, 4.896, 19.41], [1.731, 3.008, 23.581], [3.159, 9.605, 15.568], [0.187, 4.508, 17.88], [9.267, 1.34, 19.463], [2.571, 4.258, 18.367], [4.453, 8.223, 14.998], [2.888, 6.657, 19.04], [1.947, 4.338, 13.816], [4.138, 4.761, 21.571], [3.088, 2.855, 16.032], [9.388, 4.766, 21.57], [2.884, 8.259, 23.156], [5.396, 9.974, 19.919], [0.479, 8.332, 18.137], [9.391, 8.258, 21.572], [5.542, 4.818, 17.988], [2.88, 1.259, 23.154], [6.659, 1.261, 21.768], [1.194, 6.416, 17.876], [0.298, 10.008, 22.051], [5.549, 6.51, 22.056], [4.032, 8.308, 19.302], [9.356, 8.216, 19.416], [9.384, 1.265, 21.568], [1.413, 4.761, 21.766], [9.424, 10.012, 23.519], [9.422, 3.013, 23.521], [0.102, 6.393, 19.798], [9.426, 6.51, 23.527], [9.786, 6.568, 16.67], [10.12, 7.733, 14.312], [4.218, 1.177, 19.484], [9.256, 4.617, 19.466], [6.663, 4.762, 21.765], [2.89, 9.98, 19.751], [-0.016, 3.001, 19.996], [8.131, 0.942, 17.737], [4.134, 1.26, 21.571], [6.985, 6.51, 23.584], [4.175, 10.011, 23.529], [4.865, 3.034, 19.953], [6.816, 9.968, 18.375], [8.13, 1.261, 23.153], [2.608, 1.537, 18.309], [4.175, 6.508, 23.524], [8.134, 8.259, 23.155], [1.418, 8.26, 21.765], [2.88, 4.758, 23.155], [6.982, 3.012, 23.582], [6.665, 8.259, 21.767], [5.545, 3.011, 22.055], [6.984, 10.009, 23.582], [1.478, 10.159, 18.297], [8.145, 8.435, 17.732], [5.546, 10.009, 22.056], [0.152, 1.562, 17.811], [8.112, 9.943, 19.837], [0.295, 3.011, 22.052], [8.118, 6.482, 19.536], [8.132, 4.761, 23.154], [1.409, 1.26, 21.764], [7.013, 2.751, 17.403], [0.297, 6.511, 22.055], [7.976, 2.937, 19.409], [6.717, 6.465, 18.11], [4.14, 8.266, 21.574], [4.172, 3.01, 23.523], [2.473, 9.587, 13.689], [0.102, 10.139, 19.852], [9.473, 4.64, 16.162], [8.96, 10.057, 15.606], [2.161, 6.857, 13.48], [5.688, 1.234, 18.119], [1.069, 8.426, 11.874], [1.732, 2.97, 17.33], [9.267, 2.612, 12.304], [2.984, 8.927, 17.495], [4.16, 5.412, 14.738], [5.628, 6.721, 14.627], [9.968, 1.075, 15.858], [10.252, 0.382, 11.265], [7.073, 6.592, 16.054], [5.766, 2.826, 15.842], [8.04, 4.668, 17.642], [9.674, 4.998, 14.122], [6.24, 6.222, 12.788], [4.646, 1.825, 11.761], [0.23, 3.354, 13.51], [10.364, 6.581, 12.806], [8.676, 8.046, 15.606], [10.57, 1.392, 14.164], [0.506, 3.234, 15.774]]}, "run_times": ["melt and quench of 2 cells with the learned potential PET-MAD, 64 runs (169 atoms): 3,575 to 5,745 s each on 4 vCPUs (AMD EPYC).", "r²SCAN relaxation, 128 runs (169 atoms): 101 to 1,097 s each on 16 vCPUs (AMD EPYC, Intel Xeon).", "HSE06 single point, 4 runs (169 atoms): 649 to 826 s each on 16 vCPUs (AMD EPYC, Intel Xeon)."]}